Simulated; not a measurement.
{"film": "amorphous In–Ga oxide (In:Ga = 1:1)", "defect": "one H in an oxygen vacancy", "method": "Plane-wave PAW DFT in VASP 6.6.1, with the potentials In_d, Ga_d_GW, Zn, O and H, at 450 eV, in a periodic amorphous cell of about 72 metal atoms, made self-consistent at the one k-point (¼, ¼, ¼). Each run begins with a rough one in PBEsol, which in a charged cell gives a BRMIX warning, as it starts from neutral atoms. Every run is a single point at a structure that r²SCAN relaxed in our DFT code, in a cell that a learned potential had quenched. A defect's structure is a minimum from a search about one site. It needn't be the lowest there, nor its charge the stable one. The cell has one defect for about 100 O, and a uniform background cancels any charge. Its O are matched to the perfect film's by the least movement, which also names any vacant site, and a distance from the defect is from the nearest of that site and its H. r²SCAN and LAK are meta-GGAs, and HSE06 is a screened hybrid. A shift is a core electron's binding energy, as XPS sees it, less its element's mean in the perfect cell. An initial-state shift has no hole, and is that of the depth of r²SCAN's 1s level, for the metals too. A shift with the hole comes from the cost in total energy of taking an electron from one atom's O 1s, In 3d, Ga 2p or Zn 2p shell and out of the cell, while the valence electrons relax, without spin, and the atoms and the other core electrons are held. That cost less the 1s level's depth is set against its mean over eight O, or two atoms of that metal, drawn at random from the perfect cell, and the difference is added to the initial-state shift. A defect's cell is aligned with the perfect one on the levels of the half of the atoms that lie furthest from the defect. The atoms described are any hydroxyl's O, the nearest metal to any H on metal and, where electrons are trapped, the nearby metal or pair of metals whose spheres gain most s electrons in r²SCAN. Beside an H, those must also match the metals that hold the electrons in our DFT code. If that leaves no O or no metal, the most changed one is added, which is that within 4 Å whose 1s level the defect moves most, up or down. In, Ga and Zn count as bonded to O within 2.65, 2.35 and 2.5 Å, and to H within 2.45, 2.2 and 2.25, and H to O within 1.3.", "film's_making": "The film is modelled by 8 cubic, periodic and stoichiometric cells of 180 atoms, with no surface and no hydrogen of their own. A learned potential cooled each from a melt, at 10 K/ps from 1,900 to 700 K, at no pressure. r²SCAN relaxed the cells to zero pressure, though a cube keeps a shear stress of about 1 GPa, and aged them: it put a vacancy (neutral, and +2) or a proton at each O, or a hydride beside each metal atom, relaxed, undid that and relaxed again, and kept any form that was over 0.04 eV lower with no O–O or metal–metal bond. A wider search can still find lower ones. A sputtered or ALD film isn't made so, and its structure may differ.", "known_errors": "An initial-state shift can have the wrong sign beside a defect: in our first 450 or so defects, r²SCAN's hole added 0.4 to 1.0 eV at a hydroxyl, and took 0.3 to 1.0 eV from a metal with trapped electrons, 0.2 ± 0.1 from a hydride's metal and 0.1 ± 0.2 from an O beside a vacancy. Beside a charged defect that was alone, with no free carriers, the shifts would be roughly 0.2 eV higher for each positive charge and lower for each negative one, which can be 100% of them, and that isn't added. The few drawn atoms leave the zero of the shifts with a hole unsure by about 0.04 eV, or 8% of a shift of 0.5 eV. In five defects' cells, a cutoff of 600 eV or four k-points moved r²SCAN's shifts by at most 0.01 eV, or 2% of their mean size. Between gases, such shifts were within about 5% of those of PySCF with all electrons, though each metal had only two or three gases. No larger cell was tried, and no second code has repeated a film.", "lab_check": "Against hydroxyls' measured O 1s shifts in eight crystalline hydroxides and oxyhydroxides, r²SCAN's were 14% (0.16 eV) off on average, mostly too small, which passes our bar of 25%. LAK's and HSE06's were 12% off. In amorphous InGaZnO₄, ZnGa₂O₄ and ZnAl₂O₄, seven separations of O 1s from a metal's line, less the same in that metal's own oxide, were 92% (0.23 eV) off in r²SCAN, which misses that bar, though the sources themselves scatter by 0.1 to 0.3 eV. The shifts of metal–metal bonds in GaSe and InSe had the right sign and were 33% too small, but are too few for a test. No shift at a vacancy or a hydride was checked.", "series": "XPS shifts: single H atoms in oxygen vacancies in amorphous In–Ga oxide (In:Ga = 1:1)", "cell": {"name": "cell 7, site 87", "atoms_with_no_defect": "In36 Ga36 O108", "side_Å": 13.26, "film's_density_g/cm³": 6.02}, "charge": "−1", "hydrogen_is": "H on metal", "metals_about_the_vacant_site_in_the_perfect_film": "InGa2", "atoms_within_4_Å_of_the_defect_or_described_below,_by_their_numbers_in_this_cell,_xyz_in_Å": "the vacant site: -0.02 0.27 -0.10; H 179: 0.00 0.00 0.00; Ga 49: 1.40 0.28 0.80; In 10: -0.43 -1.22 -1.32; O 97: 1.36 2.09 1.10; O 155: -1.21 2.59 -0.71; O 138: 1.08 -0.61 2.39; O 107: -2.08 -0.24 -1.99; O 157: 0.83 0.95 -2.77; O 91: 2.87 0.00 -0.30; O 76: -1.52 -1.56 1.94; O 135: 1.07 -2.69 0.51; Ga 48: -0.16 3.10 0.74; Ga 66: 0.26 -2.35 2.22; O 111: 1.05 -1.74 -2.63; Ga 43: -3.40 0.21 -0.87; O 146: -1.21 -3.11 -0.94; In 26: -0.45 2.59 -2.74; O 121: -3.47 0.50 1.00; Ga 67: -2.86 -0.41 2.49; In 0: 2.68 1.83 -2.32; O 98: -1.35 3.26 2.08; O 95: 1.34 3.52 -1.93; In 3: 3.15 -1.52 -1.92; Ga 61: 0.56 -0.43 -4.09; In 16: -2.13 0.24 -4.43", "about_this_form": ["A wider search in r²SCAN has since found a lower form at this site and charge.", "In r²SCAN this form's highest filled level lies over the conduction edge or within 0.3 eV of it, so in a larger cell the band may take its electrons.", "Its H is bonded as at charge +1, and metals nearby trap the two further electrons. Except in Ga-rich films with no In, such forms nearly always lie over their site's form at +1 in HSE06, even with the Fermi level at the conduction edge.", "The film doesn't go back once this defect is undone, so its changes include a lasting rearrangement."], "atoms": [{"line": "O 1s of atom 97", "is": "the most changed O within 4 Å", "neighbours_(and_how_many_O_each_metal_has)": "Ga at 1.83 Å (3 O), Ga at 1.86 Å (4 O), In at 2.31 Å (6 O)", "from_the_defect_Å": 2.58, "in_the_perfect_film": "Ga at 1.86 Å (4 O), Ga at 1.90 Å (5 O), In at 2.10 Å (6 O)", "moved_from_there_Å": 0.28, "initial-state_shift_in_r²SCAN_eV": 0.47, "of_which_the_change_from_the_perfect_film_eV": 0.84, "shift_with_the_hole_eV": {"r²SCAN": 0.58, "LAK": 0.62, "HSE06": 0.59}}, {"line": "Ga 2p of atom 49", "is": "the nearest metal to an H on metal", "neighbours": "O at 1.83, 1.85 and 1.86 Å; H at 1.64 Å; nearest metal In at 3.17 Å", "from_the_defect_Å": 1.64, "in_the_perfect_film": "O at 1.82, 1.83, 1.86 and 1.88 Å; nearest metal Ga at 2.78 Å", "moved_from_there_Å": 0.23, "initial-state_shift_in_r²SCAN_eV": 0.84, "of_which_the_change_from_the_perfect_film_eV": 0.9, "shift_with_the_hole_eV": {"r²SCAN": 0.66, "LAK": 0.64, "HSE06": 0.69}}, {"line": "Ga 2p of atom 61", "is": "a metal with a share of the trapped electrons", "neighbours": "O at 1.84, 1.94 and 2.02 Å; nearest metal In at 2.79 Å", "from_the_defect_Å": 4.09, "in_the_perfect_film": "O at 1.81, 1.88, 1.90, 2.09 and 2.11 Å; nearest metal Ga at 2.90 Å", "moved_from_there_Å": 0.74, "s_electrons_gained_in_r²SCAN": 0.12, "initial-state_shift_in_r²SCAN_eV": -0.12, "of_which_the_change_from_the_perfect_film_eV": -0.31, "shift_with_the_hole_eV": {"r²SCAN": -0.79, "LAK": -0.86, "HSE06": -0.86}}, {"line": "In 3d of atom 16", "is": "a metal with a share of the trapped electrons", "neighbours": "O at 2.18, 2.19, 2.22, 2.31 and 2.49 Å; nearest metal Ga at 2.79 Å", "from_the_defect_Å": 4.82, "in_the_perfect_film": "O at 2.13, 2.16, 2.17, 2.18, 2.24 and 2.28 Å; nearest metal In at 3.24 Å", "moved_from_there_Å": 0.31, "s_electrons_gained_in_r²SCAN": 0.1, "initial-state_shift_in_r²SCAN_eV": 0.02, "of_which_the_change_from_the_perfect_film_eV": 0.07, "shift_with_the_hole_eV": {"r²SCAN": -0.56, "LAK": -0.58, "HSE06": -0.65}}], "other_atoms_within_4_Å": {"columns": "the atom (and its neighbours), its distance from the defect in Å, its initial-state shift in r²SCAN, and the change in that from the perfect film, in eV", "rows": ["In 10 (3 O and 1 H, was 5 O) 1.85 0.89 0.70", "O 155 (In2Ga) 2.68 0.32 0.31", "O 138 (InGa2) 2.69 0.62 0.48", "O 107 (In2Ga) 2.83 0.21 -0.03", "O 157 (In2Ga, was In3Ga) 2.88 -0.12 -0.49", "O 91 (In2Ga, was In3Ga) 2.89 0.77 -0.05", "O 76 (Ga3) 2.92 0.33 0.32", "O 135 (InGa2) 2.94 0.19 0.27", "Ga 48 (4 O, was 5 O) 2.95 -0.11 -0.10", "Ga 66 (5 O) 3.24 0.32 0.43", "O 111 (In3Ga) 3.32 0.35 0.09", "Ga 43 (4 O) 3.46 0.15 0.16", "O 146 (In2Ga) 3.47 0.64 0.11", "In 26 (5 O) 3.54 -0.15 -0.08", "O 121 (InGa2) 3.63 0.49 0.33", "Ga 67 (4 O) 3.81 0.05 0.04", "In 0 (5 O, was 6 O) 3.83 -0.22 -0.57", "O 98 (InGa2, was Ga3) 3.94 -0.14 -0.34", "O 95 (In2Ga2, was In2Ga) 3.97 -0.31 0.01", "In 3 (5 O, was 6 O) 3.99 0.06 -0.16"]}, "initial-state_shifts_in_r²SCAN_of_the_cell's_107_O": {"mean_change_from_the_perfect_film_of_the_13_within_4_Å_eV": 0.14, "greatest_eV": {"here": 1.03, "at_the_same_sites_in_the_perfect_film": 1.09}, "number_over_+0.8_eV": {"here": 1, "at_the_same_sites_in_the_perfect_film": 2}}, "rough_addition_to_the_shifts_beside_the_defect_if_it_were_alone,_with_no_background_or_free_carriers,_as_a_point_charge_in_the_film's_calculated_static_permittivity_eV": -0.2, "mean_seconds_for_one_hole_on_16_vCPUs,_with_the_last_two_starting_from_r²SCAN's_orbitals": {"the start in PBEsol": 272, "r²SCAN": 444, "LAK": 637, "HSE06": 2885}, "run_times": ["r²SCAN ground state, with core levels and field gradients, in VASP, 2 runs (180 atoms): 441 to 663 s each on 16 vCPUs (AMD EPYC, Intel Xeon).", "single points with a core hole in r²SCAN, then LAK, then HSE06, in VASP, 4 runs (180 atoms): 3,393 to 5,170 s each on 16 vCPUs (AMD EPYC).", "LAK ground state, with core levels and field gradients, in VASP (180 atoms): 819 s on 16 vCPUs (AMD EPYC).", "HSE06 ground state, with core levels and field gradients, in VASP (180 atoms): 2,352 s on 16 vCPUs (AMD EPYC)."]}